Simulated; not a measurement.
{"material": "perovskite CaTiO₃ with 4 Sn for Ti in 8 formula units, with its cations in a quasi-random order, stress-free", "wanted": "its permittivity, soft modes and gap, as a capacitor's dielectric", "series": ["perovskite ATiO₃ with 4 Sn for Ti in 8 formula units, with its cations in a quasi-random order, stress-free: A changes", "perovskite CaTiO₃ with 4 M for Ti in 8 formula units, with its cations in a quasi-random order, stress-free: M changes", "perovskite CaTiO₃ with n times 1 Sn for Ti, with its cations in a quasi-random order, stress-free: the share changes"], "method": "Plane-wave PAW DFT in VASP 6.6.1 (a patched build, r10), at 0 K and without spin, in a neutral periodic cell, Ca₈Ti₄Sn₄O₂₄. It has a cutoff of 600 eV, mostly the GW potentials, a correction for Pulay stress, and 8 k-points, moved a quarter of a step off Γ. Its cations' order is the one in that cell whose pair correlations are nearest to a random alloy's. The learned potential PET-MAD searched for distortions from 34 shaken starts, and PBEsol relaxed its lowest 3 minima and went on from the lowest. As the cell repeats, its added Sn atoms form an endless network of sites under 4 Å apart. Each functional relaxed the atoms and the lattice itself, and went on downhill wherever a vibration at Γ was unstable, alone or with a strain, whose stiffness was taken from the learned potential. So only distortions with this cell's period were tried. Force constants are by central differences: along all 117 directions in PBEsol, and along the soft and polar ones (20 in r²SCAN+rVV10 and 23 in the LDA) in the others, with PBEsol's between the rest. Optical permittivities and Born charges are by perturbation theory, which VASP doesn't have for meta-GGAs. So each permittivity that is labelled r²SCAN+rVV10 has that functional's structure and forces, but PBEsol's optical part and Born charges on that structure. For fields of 1 MV/cm, the atoms are relaxed at fixed strain under the field's forces on their zero-field Born charges, with the symmetry that the field leaves. Gaps are on a finer mesh through Γ. A hybrid's is for the r²SCAN+rVV10 structure, as PBEsol's gap there plus the hybrid's change from it on a coarse mesh. The dielectric-dependent hybrid is PBE0 with its share of exact exchange set to 1 over PBEsol's mean optical permittivity there.", "definitions": "Permittivities are relative and at fixed strain, for one domain with classical ions at 0 K, and have no part from moving walls, hopping defects or carriers. a, b and c are the conventional axes of the ideal perovskite structure, as this cell deforms them. Where it shears them, values along a, b and c are along the three perpendicular directions that lie nearest to them. A mean is a third of the trace. A numerical range is for every force constant being 0.1 eV/Å² stiffer or softer, and a permittivity is given as over a value where a direction that carries a dipole is too flat to resolve. The permittivity between two fields is the change in electric displacement over the change in field, each applied to the relaxed cell. An axis's soft mode is the lowest transverse vibration that gives at least a tenth of the ions' permittivity along it, or else the one that gives most. Where several give about a tenth, a slight change in the forces can change which that is. A negative frequency is an imaginary one. A polar distortion is one that allows a polarisation which the ions on their ideal sites wouldn't, and may be only a dopant's off-centring. Shifts are from the nearest ideal sites, less the anions' mean shift. Their polarisation has no part from the electrons, and includes that of the atoms that move around a dopant or vacancy, which isn't ferroelectricity. Space groups hold within 0.012 Å, and coordinations are Hoppe's effective ones. A cell's framework is the bonds of the cations on Ti's sites, up to 1.3 times each one's mean length. The cell counts as its phase while it keeps most of the ideal framework's bonds, gains few others, and keeps roughly its shape, so it may be tilted, distorted, or rebuilt around a dopant.", "known_errors": ["Against measurements, where the first method is judged by marks that were set beforehand. In these checks alone, a cell with any polar distortion counts as having a 1/ε of 0, since none of the measured crystals is ferroelectric.", "1/ε of titanates and KTaO₃ at room temperature, in r²SCAN+rVV10, PBEsol and the LDA: 5 values are off by a mean 46%, 61% and 32%, or with signs −43%, −61% and −12% (mark 20%). That misses. Scored again afterwards, with each polar cell's own permittivity: 5 values are off by a mean 36%, 42% and 32%, or with signs −33%, −41% and −12%.", "1/ε of rutile, titanates and BaZrO₃ under 50 K, in r²SCAN+rVV10, PBEsol and the LDA: 6 values are off by a mean 32%, 49% and 31%, or with signs −27%, −49% and −2.7% (mark 20%). That misses.", "1/ε between undoped oxides or their axes, in r²SCAN+rVV10, PBEsol and the LDA: 20 changes are off by 23%, 24% and 26% of their mean size (mark 50%); the sign is right in 20, 20 and 20 of 20 (mark 80%). That passes. Scored again afterwards, with each polar cell's own permittivity: 20 changes are off by 24%, 26% and 26% of their mean size; the sign is right in 20, 19 and 20 of 20.", "1/ε with doping or alloying, in rutile, perovskites and MgO, where Al in rutile has only a sign, in r²SCAN+rVV10, PBEsol and the LDA: 7 changes are off by 132%, 122% and 136% of their mean size (mark 50%); the sign is right in 8, 5 and 7 of 10 (mark 80%). That misses. Scored again afterwards, with each polar cell's own permittivity: 7 changes are off by 62%, 72% and 63% of their mean size; the sign is right in 8, 6 and 7 of 10.", "Whether a crystal, alloy or strained film is ferroelectric when cold, in r²SCAN+rVV10, PBEsol and the LDA: it's right in 17, 15 and 17 of 19 (mark 80%). That passes.", "SrTiO₃'s permittivity between ±1 MV/cm at room temperature, from a fit that is probably extrapolated, and which of two directions in rutile a field lowers more, in r²SCAN+rVV10, PBEsol and the LDA: 1 value is off by 39%, 54% and 17%, or with signs 39%, 54% and 17% (mark 30%); the sign is right in 1, 1 and 1 of 1 (mark 100%). That misses.", "Undoped oxides' soft modes at room temperature, in r²SCAN+rVV10, PBEsol and the LDA: 11 values are off by a mean 17%, 27% and 15%, or with signs −14%, −27% and −9% (mark 15%). That misses.", "Undoped oxides' lattice constants at room temperature, in r²SCAN+rVV10, PBEsol and the LDA: 12 values are off by a mean 0.2%, 0.3% and 1.2%, or with signs −0.2%, −0.3% and −1.2% (mark 0.5%). That passes.", "Undoped oxides' optical permittivity, which for the first method is PBEsol's on its structure, in r²SCAN+rVV10, PBEsol and the LDA: 7 values are off by a mean 15%, 16% and 15%, or with signs 15%, 16% and 15% (mark 10%). That misses.", "Undoped oxides' gaps, mostly optical ones, in HSE06, the dielectric-dependent hybrid, r²SCAN+rVV10, PBEsol and the LDA: 18 values are off by a mean 8%, 6%, 29%, 42% and 40%, or with signs −2.6%, 3.0%, −29%, −42% and −40% (mark 10%); 11 changes are off by 38%, 20%, 38%, 48% and 43% of their mean size (mark 50%); the sign is right in 10, 11, 10, 9 and 10 of 11 (mark 80%). That passes.", "Undoped CaTiO₃'s permittivity in r²SCAN+rVV10 is about 290 to 590 along its axes, against a measured 170 at room temperature (quoted by Železný and others).", "A ferroelectric cell's permittivity is that of one frozen domain. So a dopant or strain that makes it more polar can lower it here, and yet raise it at room temperature, by bringing the Curie point nearer. No such permittivity has a check against measurements.", "A finer k-mesh moved a soft mode's force constant by up to 0.1 eV/Å² in rutile, anatase and SrTiO₃, which is about 3% of a permittivity of 100, and 30% of one of 1,000. Equivalent axes can differ by as much. Four cases were repeated whole on finer meshes, which moved their gaps by under 1%.", "In the first 63 repeats in Quantum ESPRESSO, with other potentials, PBEsol's 1/ε differed by a median 3%. Soft crystals differed more: KTaO₃'s permittivity was about 330 here and 2,500 there, and BaO's 109 and 75.", "A doped cell is one arrangement, and not an average over them. So the arrangement, and the cell's shape, can decide the sign of a change, and of a trend with the share.", "The learned potential slightly favours polar forms. Of the first 135 cells that were searched again from another seed, two ended lower, by 1 and 4 meV per formula unit. "], "doubts": ["Some of these results are doubtful; see the notes after them."], "static_permittivity_along_a_b_c": {"r²SCAN+rVV10": [28.8, 27.3, 55.6], "PBEsol": [28.6, 27.5, 55.4], "LDA": [33.3, 30.4, 57.9]}, "mean_static_permittivity": {"r²SCAN+rVV10": 37.2, "PBEsol": 37.2, "LDA": 40.5}, "optical_permittivity_along_a_b_c": {"PBEsol on the r²SCAN+rVV10 structure": [4.97, 4.97, 4.99], "PBEsol": [4.97, 4.97, 4.99], "LDA": [5.0, 5.0, 5.0]}, "along c (the most polarisable axis in PBEsol)": {"static_permittivity's_numerical_range": {"r²SCAN+rVV10": [53.0, 58.5], "PBEsol": [52.8, 58.5], "LDA": [55.1, 61.1]}, "permittivity_between_fields_of_±1_MV_per_cm": {"r²SCAN+rVV10": 65.8, "PBEsol": 73.7, "LDA": 57.9}, "polarisation_gained_in_each_field_uC_per_cm2": {"r²SCAN+rVV10": [3.77, 7.7], "PBEsol": [3.89, 8.99], "LDA": [4.09, 5.98]}, "energy_stored_in_each_field_J_per_cm3": {"r²SCAN+rVV10": [1.75, 3.78], "PBEsol": [1.82, 4.47], "LDA": [1.91, 2.98]}}, "soft_mode_along_a_b_c_per_cm": {"r²SCAN+rVV10": [142, 274, 105], "PBEsol": [136, 265, 111], "LDA": [134, 145, 112]}, "its_share_of_the_ions'_permittivity": {"r²SCAN+rVV10": [0.12, 0.11, 0.24], "PBEsol": [0.09, 0.09, 0.46], "LDA": [0.19, 0.1, 0.46]}, "the_cell's_lowest_and_highest_optical_vibration_per_cm": {"PBEsol": [94, 757]}, "gap_eV": {"r²SCAN+rVV10": 3.51, "PBEsol": 3.16, "LDA": 3.13, "HSE06": 4.74, "dielectric-dependent hybrid": 5.03}, "dielectric-dependent_hybrid's_share_of_exact_exchange": 0.201, "space_group": {"r²SCAN+rVV10": "P1, with a polar distortion", "PBEsol": "P1, with a polar distortion", "LDA": "P1, with a polar distortion"}, "a_b_c_A": {"r²SCAN+rVV10": [3.89, 3.889, 3.866], "PBEsol": [3.892, 3.891, 3.865], "LDA": [3.852, 3.851, 3.825]}, "angles_deg": {"r²SCAN+rVV10": [90.0, 90.0, 91.5], "PBEsol": [90.0, 90.0, 91.6], "LDA": [90.0, 90.0, 91.7]}, "volume_per_formula_unit_A3": {"r²SCAN+rVV10": 58.45, "PBEsol": 58.52, "LDA": 56.71}, "mean_polar_shift_of_Ti_along_a_b_c_A": {"r²SCAN+rVV10": [-0.049, -0.052, 0.023], "PBEsol": [-0.054, -0.057, 0.027], "LDA": [-0.041, -0.045, 0.016]}, "polarisation_of_the_ions'_shifts_by_formal_charges_uC_per_cm2": {"r²SCAN+rVV10": 5.7, "PBEsol": 6.2, "LDA": 4.8}, "mean_angle_at_the_anions_that_join_octahedra_deg": {"r²SCAN+rVV10": 149.8, "PBEsol": 149.1, "LDA": 148.6}, "what_explains_them_in_r²SCAN+rVV10": {"by_element": {"Ca": {"mean_bond_A": 2.445, "shortest_bond_A": 2.293, "coordination": 7.1, "largest_shift_A": 0.34, "mean_PBEsol_born_charge_along_a_b_c_e": [2.46, 2.47, 2.4]}, "Ti": {"mean_bond_A": 1.956, "shortest_bond_A": 1.861, "coordination": 5.7, "largest_shift_A": 0.11, "mean_PBEsol_born_charge_along_a_b_c_e": [5.84, 5.8, 6.09]}, "Sn": {"mean_bond_A": 2.047, "shortest_bond_A": 2.026, "coordination": 6.0, "largest_shift_A": 0.02, "mean_PBEsol_born_charge_along_a_b_c_e": [4.62, 4.6, 4.51]}, "O": {"largest_shift_A": 0.66, "mean_PBEsol_born_charge_along_a_b_c_e": [-2.56, -2.56, -2.57]}}, "framework's_bonds": {"ideal": 48, "lost": 0, "new": 0}, "valence_edge": {"over_the_mean_potential_at_the_oxygen_cores_eV": 121.73, "elements'_shares": {"O": 0.93}}, "conduction_edge": {"over_the_mean_potential_at_the_oxygen_cores_eV": 125.25, "elements'_shares": {"Ti": 0.87, "O": 0.1}}}, "changes": {"from": "perovskite CaTiO₃, stress-free", "1000 over the mean static permittivity": {"r²SCAN+rVV10": 24.8, "PBEsol": 26.7, "LDA": 19.5, "methods_agree_on_the_sign": "yes", "note": "In PBEsol this change is only an estimate, since a direction in the cell that it's compared with is too flat to resolve. With a force constant of 0.02 eV/Å² there, 1000 over that cell's permittivity is 0.2, but it could be from 0 to 0.9."}, "the permittivity between fields of ±1 MV/cm along the most polarisable axis": {"r²SCAN+rVV10": -125.2, "PBEsol": -134.3, "LDA": -91.1, "methods_agree_on_the_sign": "yes"}, "the gap, in eV": {"r²SCAN+rVV10": 0.67, "PBEsol": 0.73, "LDA": 0.71, "HSE06": 0.77, "dielectric-dependent hybrid": 1.17, "methods_agree_on_the_sign": "yes"}}, "r²SCAN+rVV10_structure": {"cell_A": [[7.779, -0.102, -0.002], [-0.102, 7.777, -0.002], [-0.002, -0.002, 7.731]], "fractional_positions": {"Ca": "0.0277 0.9753 0.9987; 0.9870 0.0358 0.4969; 0.0336 0.4753 0.9967; 0.9725 0.5148 0.4972; 0.5247 0.9848 0.9993; 0.4646 0.0239 0.5021; 0.5095 0.4595 0.0007; 0.4740 0.5235 0.4997", "Ti": "0.2406 0.2537 0.2574; 0.2470 0.2388 0.7529; 0.2521 0.7380 0.7527; 0.7391 0.2472 0.2485", "Sn": "0.2507 0.7504 0.2500; 0.7508 0.2506 0.7499; 0.7501 0.7496 0.2491; 0.7495 0.7504 0.7500", "O": "0.2054 0.2244 0.9982; 0.0074 0.2934 0.2900; 0.2052 0.0070 0.2921; 0.2986 0.2788 0.4989; 0.0088 0.2993 0.7064; 0.2047 0.0063 0.7090; 0.2833 0.8092 0.9938; 0.9998 0.6983 0.1927; 0.2995 0.4945 0.2088; 0.2156 0.6949 0.5065; 0.0061 0.7045 0.8003; 0.2952 0.5055 0.7922; 0.7791 0.3135 0.0061; 0.5032 0.2066 0.2091; 0.7982 0.0084 0.1980; 0.7236 0.1867 0.4936; 0.4926 0.2056 0.7924; 0.8003 0.0023 0.8063; 0.6735 0.7137 0.0001; 0.5015 0.8012 0.3077; 0.7065 0.4907 0.3027; 0.8246 0.7850 0.4993; 0.4935 0.8002 0.7013; 0.7005 0.4987 0.6927"}}, "notes_on_the_results": {"doubts": ["In r²SCAN+rVV10 and PBEsol a field of 1 MV/cm polarises it over 50% more than its static permittivity would, so it's probably driven into or near another form, and may not come back.", "In r²SCAN+rVV10, PBEsol and the LDA the cell is polar, so its permittivity may be a frozen ferroelectric's, and far from that at room temperature."]}, "run_times": ["a search with the learned potential PET-MAD, 3 runs (20 to 40 atoms): 67 to 206 s each on 16 vCPUs (AMD EPYC, Intel Xeon).", "PBEsol relaxation in VASP, 4 runs (40 atoms): 266 to 424 s each on 32 vCPUs (AMD EPYC, Intel Xeon).", "PBEsol forces on displaced atoms in VASP, 13 runs (40 atoms): 1,555 to 2,432 s each on 32 vCPUs (AMD EPYC, Intel Xeon).", "r²SCAN+rVV10 relaxation in VASP (40 atoms): 1,152 s on 32 vCPUs (Intel Xeon).", "PBEsol permittivity and Born charges by perturbation theory in VASP, 2 runs (40 atoms): 2,161 to 2,352 s each on 32 vCPUs (AMD EPYC, Intel Xeon).", "r²SCAN+rVV10 forces on displaced atoms in VASP, 9 runs (40 atoms): 950 to 1,648 s each on 32 vCPUs (AMD EPYC).", "r²SCAN+rVV10 relaxation under constant forces in VASP, 3 runs (40 atoms): 900 to 1,592 s each on 32 vCPUs (AMD EPYC).", "r²SCAN+rVV10 levels on a fine mesh in VASP (40 atoms): 859 s on 32 vCPUs (AMD EPYC).", "PBEsol relaxation under constant forces in VASP, 2 runs (40 atoms): 397 to 954 s each on 32 vCPUs (AMD EPYC).", "PBEsol levels on a fine mesh in VASP, 2 runs (40 atoms): 417 to 818 s each on 32 vCPUs (AMD EPYC).", "LDA relaxation in VASP (40 atoms): 601 s on 32 vCPUs (AMD EPYC).", "LDA forces on displaced atoms in VASP, 5 runs (40 atoms): 185 to 1,736 s each on 32 vCPUs (AMD EPYC, Intel Xeon).", "LDA permittivity and Born charges by perturbation theory in VASP (40 atoms): 1,448 s on 32 vCPUs (AMD EPYC).", "LDA relaxation under constant forces in VASP, 2 runs (40 atoms): 460 to 527 s each on 32 vCPUs (AMD EPYC).", "LDA levels on a fine mesh in VASP (40 atoms): 596 s on 32 vCPUs (AMD EPYC).", "HSE06 single point in VASP, 3 runs (20 to 40 atoms): 344 to 1,371 s each on 32 vCPUs (AMD EPYC, Intel Xeon).", "dielectric-dependent hybrid single point in VASP (40 atoms): 1,194 s on 32 vCPUs (AMD EPYC).", "PBEsol relaxation in VASP, 4 runs (20 atoms): 103 to 178 s each on 16 vCPUs (AMD EPYC, Intel Xeon).", "PBEsol forces on displaced atoms in VASP, 4 runs (20 atoms): 582 to 704 s each on 16 vCPUs (AMD EPYC, Intel Xeon).", "r²SCAN+rVV10 relaxation in VASP, 2 runs (20 atoms): 630 to 691 s each on 16 vCPUs (AMD EPYC).", "PBEsol permittivity and Born charges by perturbation theory in VASP, 2 runs (20 atoms): 832 to 872 s each on 16 vCPUs (AMD EPYC).", "r²SCAN+rVV10 forces on displaced atoms in VASP, 5 runs (20 atoms): 498 to 1,066 s each on 16 vCPUs (AMD EPYC, Intel Xeon).", "LDA relaxation in VASP, 2 runs (20 atoms): 141 to 183 s each on 16 vCPUs (AMD EPYC, Intel Xeon).", "LDA forces on displaced atoms in VASP, 3 runs (20 atoms): 151 to 623 s each on 16 vCPUs (AMD EPYC).", "PBEsol levels on a fine mesh in VASP, 2 runs (20 atoms): 107 to 136 s each on 16 vCPUs (Intel Xeon)."]}